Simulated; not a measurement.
{"formula": "SrMn2(PO4)2", "space_group": "P-1", "property": "magnetic ground state among collinear orders", "method": {"name": "r²SCAN+U (U = 1.7 eV on Mn)", "program": "dft", "known_error": "On oxides and halides with a U in our tests, it told rightly whether a magnet has a net moment or is an antiferromagnet in 158 of 184, missed measured ordered moments by 0.3 μB on average, and gave an order to 10 of 11 that really have none. Its competing phases and elements may have used one too. Put on one zero, their energies agreed within 0.13 meV per atom in nine of ten, but about one magnetic run in fifty ended in another state."}, "notes": ["The moments are spins alone, and a site's is that within a sphere whose radius is about 0.4 of its atom's shortest bond.", "A label such as Mn1 counts that element's sites, in the structure's order.", "In our tests on oxides of divalent Mn or Ni, the gap in r²SCAN with a U was mostly too narrow, by up to 1.8 eV."], "caution": "Some of these results are doubtful; see the notes after them.", "values": {"magnetic_order": "ferrimagnetic", "kind_of_order_is_decided_in_this_method": true, "net_moment_μB_per_formula_unit": 0.0, "site_moments_μB": {"Mn1": 4.22, "Mn2": -4.19, "Mn3": -4.21, "Mn4": 4.21}, "list_of_orders": [{"order": "spins opposed in all of the Mn1–Mn2 pairs at 3.29 Å, all of the Mn1–Mn3 pairs at 3.37 Å, all of the Mn3–Mn4 pairs at 3.50 Å, none of the Mn2–Mn4 pairs at 3.65 Å and none of the Mn4–Mn4 pairs at 4.70 Å", "energy_meV_per_magnetic_atom": -10.7}, {"order": "spins opposed in all of the Mn1–Mn2 pairs at 3.29 Å, all of the Mn1–Mn3 pairs at 3.37 Å, all of the Mn3–Mn4 pairs at 3.50 Å, none of the Mn2–Mn4 pairs at 3.65 Å and all of the Mn4–Mn4 pairs at 4.70 Å", "energy_meV_per_magnetic_atom": -10.5}, {"order": "the ground state's order (spins opposed in all of the Mn1–Mn2 pairs at 3.29 Å, all of the Mn1–Mn3 pairs at 3.37 Å, all of the Mn3–Mn4 pairs at 3.50 Å, all of the Mn2–Mn4 pairs at 3.65 Å and none of the Mn4–Mn4 pairs at 4.70 Å)", "energy_meV_per_magnetic_atom": -10.2}, {"order": "parallel spins", "energy_meV_per_magnetic_atom": 0}]}, "structure": {"cell": {"a": 8.863, "b": 9.179, "c": 9.051, "alpha": 69.04, "beta": 89.92, "gamma": 89.34}, "sites": [["Sr", "2i", 0.2405, 0.198, 0.3172], ["Sr", "2i", 0.2637, 0.6141, 0.8951], ["Mn", "2i", 0.1042, 0.7423, 0.483], ["Mn", "2i", 0.216, 0.9006, 0.1138], ["Mn", "2i", 0.2635, 0.383, 0.6225], ["Mn", "2i", 0.424, 0.0083, 0.7459], ["P", "2i", 0.074, 0.5315, 0.2721], ["P", "2i", 0.0802, 0.9529, 0.7318], ["P", "2i", 0.4269, 0.2186, 0.9656], ["P", "2i", 0.4383, 0.7466, 0.5502], ["O", "2i", 0.0655, 0.8087, 0.6823], ["O", "2i", 0.0763, 0.9632, 0.2981], ["O", "2i", 0.0931, 0.3985, 0.4397], ["O", "2i", 0.0949, 0.4389, 0.7641], ["O", "2i", 0.1165, 0.8931, 0.9084], ["O", "2i", 0.1533, 0.4749, 0.1529], ["O", "2i", 0.1502, 0.6795, 0.2805], ["O", "2i", 0.2018, 0.0629, 0.6314], ["O", "2i", 0.3116, 0.6234, 0.5903], ["O", "2i", 0.3278, 0.1064, 0.0988], ["O", "2i", 0.3809, 0.2073, 0.8057], ["O", "2i", 0.3907, 0.8852, 0.402], ["O", "2i", 0.4151, 0.383, 0.9633], ["O", "2i", 0.4077, 0.8426, 0.9938], ["O", "2i", 0.4089, 0.3229, 0.469], ["O", "2i", 0.4532, 0.7999, 0.6936]], "relaxed_in": "r²SCAN+U (U = 1.7 eV on Mn)", "starting_structure": "a calculated one from the Materials Project"}, "ground_state": {"method": "r²SCAN+U", "program": "dft", "energy_above_hull_meV_per_atom": 0}, "notes_on_the_results": {"notes": ["By their coarse meshes of k-points, the list's energies can be several meV off.", "Its opposed Mn moments are equal, as in an antiferromagnet, and it counts as ferrimagnetic only because no symmetry relates their sites. Spins are opposed in all of the Mn1–Mn2 pairs at 3.29 Å and in all of the Mn1–Mn3 pairs at 3.37 Å.", "No state is clearly lower than this one, of those found from 48 collinear starts. The list's distances and energies, per Mn, are from rougher runs with fewer k-points, on the structure relaxed from parallel spins. With the full k-points, and relaxed only where that promised a gain, this state lies 10.2 meV per Mn below parallel spins. Relaxing this order promised next to no gain, so its structure is the one to which the parallel start relaxed. The list leaves out further states, from −10.0 up."]}}